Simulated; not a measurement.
{"formula": "BaYTe2", "space_group": "R-3m", "property": "plasma frequency and Fermi velocity", "method": {"name": "r²SCAN+rVV10", "program": "The DFT code and BoltzTraP2 26.3.1", "known_error": "In our tests on 28 metals, its plasma frequencies missed the measured ones by 13% in the median and were mostly too high, most of all in the magnets Fe and FeSn, at 1.7 and 2.6 times the measured."}, "notes": ["BoltzTraP2 interpolated the bands from 396 irreducible k-points. The sums over the Fermi surface are at 300 K, without spin–orbit coupling. The plasma frequency is Drude's, unscreened. All electrons are taken to have one mean free path λ, which isn't calculated. Correlations that make electrons heavier are left out."], "values": {"plasma_frequency_eV": 3.78, "rms_fermi_velocity_1e5_m_per_s": 6.44, "resistivity_times_mean_free_path_1e-16_ohm_m2": 23.1, "lowest_plasma_frequency_eV": 3.52, "highest_plasma_frequency_eV": 3.9, "resistivity_times_mean_free_path_along_best_axis_1e-16_ohm_m2": 21.8, "resistivity_times_mean_free_path_along_worst_axis_1e-16_ohm_m2": 26.2}, "structure": {"cell": {"a": 4.543, "c": 23.321}, "sites": [["Ba", "3a", 0, 0, 0], ["Y", "3b", 0, 0, 0.5], ["Te", "6c", 0, 0, 0.2389]], "relaxed_in": "r²SCAN+rVV10", "starting_structure": "a calculated one from the Alexandria database"}, "ground_state": {"method": "r²SCAN+rVV10", "program": "dft", "energy_above_hull_meV_per_atom": 24, "magnetic_order": "none"}, "notes_on_the_results": {"notes": ["The plasma frequency is 3.90 eV in the ab plane and 3.52 along c, with a root mean square of 3.78. On their own k-mesh, these sums have 0.46 states per eV and atom at the Fermi level.", "The resistivity times λ is 21.8 × 10⁻¹⁶ Ω m² in the ab plane and 26.2 along c, with a harmonic mean of 23.1."]}, "run_times": {"this_property": ["r²SCAN+rVV10 single point with band energies, 2 runs (4 atoms, 392 k-points): 12 s (bands at 58 k-points) and 16 s (bands at 169 k-points) on 4 vCPUs (AMD EPYC).", "r²SCAN+rVV10 single point with band energies, 3 runs (4 atoms, 392 k-points): from 8 s (bands at 320 k-points) to 9 s (bands at 396 k-points) on 16 vCPUs (AMD EPYC), summing to 26 s.", "BoltzTraP2, band interpolation and Boltzmann transport, 3 runs (4 atoms, 3 bands): from 4 s (58 irreducible k-points) to 5 s (396 irreducible k-points) on 4 vCPUs (AMD EPYC), summing to 13 s.", "Together these used 9.7 vCPU-minutes."]}}